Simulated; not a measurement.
{"formula": "TmZn", "space_group": "Pm-3m", "property": "the elastic constants, and the bulk, shear and Young's moduli", "method": {"name": "small strains, starting from the crystal as relaxed in revPBE+D3", "program": "our DFT code", "run_in": "revPBE+D3", "as_run": ["Our DFT code strained the relaxed crystal, in revPBE+D3."], "in_general": "The cell is strained slightly along each independent direction, its atoms are relaxed, and the elastic constants are read from the stresses, in the ground state's own method and magnetic order. The moduli are Hill's means for a dense polycrystal at 0 K. They say how a perfect crystal gives at first, and nothing of when it yields or breaks. Our DFT code, VASP or ABINIT gives the forces and stresses, and our own scripts fit the constants to them. Outside our DFT code they also relax the atoms, and they correct VASP's stress for its cutoff.", "caveats": ["Our PAW files hold the 4f electrons of Tm in the core, as those of a trivalent ion, so its 4f moments and levels are left out unless a method treats that shell by name."]}, "notes": ["Our DFT code strained the relaxed crystal, in revPBE+D3."], "values": {"bulk_modulus_in_GPa": 71, "shear_modulus_in_GPa": 39, "Young's_modulus_in_GPa": 99}, "structure": {"cell": {"a": 3.46}, "sites": [["Tm", "1a", 0, 0, 0], ["Zn", "1b", 0.5, 0.5, 0.5]], "relaxed_in": "revPBE+D3", "starting_structure": "a measured one from the Crystallography Open Database"}, "notes_on_the_results": {"notes": ["Elastic constants in GPa (atoms relaxed under strains of about 2%): C₁₁ = 102, C₁₂ = 55.7, C₄₄ = 55.9.", "A polycrystal, by Hill's mean: bulk modulus 71.1 GPa, shear modulus 39.3 GPa, Young's modulus 99.5 GPa, Poisson's ratio 0.27."]}, "run_times": {"this_calculation": ["Our DFT code, revPBE+D3 relaxation in a fixed cell for the elastic constants, 2 runs (2 atoms, 24×24×24 k-mesh, 1 step): 5 to 6 s each on 16 vCPUs (AMD EPYC)."]}}